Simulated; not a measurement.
{"formula": "Pb4V2O4(Se2O5)(SeO3)4", "space_group": "Fdd2", "property": "relaxed structure and ground state", "method": {"name": "PBE0", "program": "dft", "in_general": "The crystal is relaxed with density functional theory in a plane-wave PAW code, using PBE0, a hybrid functional with a quarter of exact exchange, with spin. DFT starts from a learned potential's guess (PET-MAD or PET-OMat) where that lies near the starting structure, and from the starting structure too where the guess goes far. A few collinear magnetic orders are tried wherever a moment survives, and the relaxation keeps the starting symmetry unless such an order lowers it. All this is at 0 K, for perfectly ordered crystals, without zero-point energy, spin–orbit coupling, a Hubbard U or long-range dispersion forces. Here r²SCAN relaxes each crystal first and searches its magnetic orders. PBE0 then relaxes it again on a coarser k-mesh, and its energy is corrected to the usual mesh by the change that r²SCAN shows between the two. In HSE06, where we tested it, that leaves an error of about 2 meV per atom in an insulator, and up to 20 in a metal. Where both functionals give a crystal no moments and a gap of over 0.15 eV, and r²SCAN shows that the coarser mesh displaces its structure, that is corrected in the same way.", "caveats": ["PBE0 is meant for wide gaps. In our tests, those that it put under 5 eV were 0.5 eV too wide on average, though ZnO's and AgCl's were a little too narrow.", "Spin–orbit coupling, which is left out, may narrow this gap. In our tests on 186 insulators with lead, pooled over methods from PBE and r²SCAN to hybrids and G₀W₀, it took 0.3 eV off the gap in the median, and up to 1.4."]}, "structure": {"cell": {"a": 12.225, "b": 25.807, "c": 13.434}, "sites": [["Pb", "16b", 0.0996, 0.2079, 0], ["Pb", "16b", 0.1211, 0.1237, 0.7178], ["V", "16b", 0.1074, 0.1325, 0.2548], ["Se", "16b", 0.0977, 0.0634, 0.9537], ["Se", "16b", 0.1064, 0.4459, 0.7211], ["Se", "16b", 0.1222, 0.0238, 0.5175], ["O", "8a", 0, 0, 0.4571], ["O", "16b", 0.0134, 0.4244, 0.5269], ["O", "16b", 0.035, 0.4008, 0.7883], ["O", "16b", 0.0413, 0.2071, 0.5489], ["O", "16b", 0.0452, 0.0604, 0.8378], ["O", "16b", 0.0689, 0.0509, 0.6199], ["O", "16b", 0.0626, 0.1645, 0.1601], ["O", "16b", 0.0723, 0.2197, 0.8096], ["O", "16b", 0.074, 0.1562, 0.3893], ["O", "16b", 0.0796, 0.3303, 0.468], ["O", "16b", 0.0868, 0.3715, 0.1985]], "relaxed_in": "PBE0", "starting_structure": "a measured one from the Crystallography Open Database", "before_relaxation": {"space_group": "Fdd2", "cell": {"a": 12.215, "b": 25.029, "c": 13.015}, "sites": [["Pb", "16b", 0.1076, 0.2117, 0], ["Pb", "16b", 0.1216, 0.1295, 0.722], ["V", "16b", 0.1074, 0.1321, 0.2568], ["Se", "16b", 0.0979, 0.0598, 0.9608], ["Se", "16b", 0.1096, 0.4501, 0.7256], ["Se", "16b", 0.118, 0.0287, 0.5089], ["O", "8a", 0, 0, 0.4459], ["O", "16b", 0.0154, 0.427, 0.5333], ["O", "16b", 0.0303, 0.4059, 0.7921], ["O", "16b", 0.0435, 0.2107, 0.5601], ["O", "16b", 0.0477, 0.0562, 0.8403], ["O", "16b", 0.0582, 0.0557, 0.6135], ["O", "16b", 0.0593, 0.1678, 0.1602], ["O", "16b", 0.0693, 0.2258, 0.8046], ["O", "16b", 0.0697, 0.1571, 0.3961], ["O", "16b", 0.0772, 0.3317, 0.4604], ["O", "16b", 0.0874, 0.3697, 0.2046]]}}, "values": {"volume_Å3_per_atom": 16.05, "density_g_per_cm3": 5.46, "band_gap_eV": 4.55, "least_direct_gap_eV": 4.55, "magnetic_order": "none"}, "measured": ["Measured at an unlisted temperature: a = 12.215 Å, b = 25.029 Å and c = 13.015 Å (Yeon et al., Inorganic Chemistry, 2011; COD 4327891). The relaxed volume is 6.5% larger. In the measured cell, the relaxed fractional coordinates put every atom within 0.21 Å of its measured place."], "notes_on_the_results": {"notes": ["Relaxed Pb₄V₂O₄(Se₂O₅)(SeO₃)₄: space group Fdd2, 66 atoms in the primitive cell, 16.05 Å³ per atom, 5.46 g/cm³", "Neighbours: Pb1 has 6 O at 2.44 to 2.87 Å [3 more O at 3.13 to 3.21 Å]. Pb2 has 6 O at 2.38 to 2.83 Å [2 more O at 3.14 Å]. V has 5 O (2 at 1.61 to 1.63 and 3 at 1.94 to 1.99 Å, the nearest two 110° apart). Se1, Se2 and Se3 have 3 O at 1.65 to 1.81 Å [SeO₃ trigonal pyramid]. O1 has 2 Se at 1.81 Å (127° apart). O2 has 1 Se at 1.71 Å and 1 V at 1.94 Å (Se–O–V 132°). O3 and O9 have 1 Se at 1.71 to 1.73 Å, 1 V at 1.95 to 1.99 Å (Se–O–V 128 to 132°) and 1 Pb at 2.76 to 2.80 Å. O4 has 1 Se at 1.65 Å and 1 Pb at 2.87 Å (Se–O–Pb 116°). O5, O8 and O11 have 1 Se at 1.65 to 1.70 Å and 2 Pb at 2.46 to 2.83 Å. O6 has 1 Se at 1.67 Å and 1 Pb at 2.38 Å (Se–O–Pb 133°). O7 and O10 have 1 V at 1.61 to 1.63 Å and 1 Pb at 2.44 to 2.47 Å (V–O–Pb 135 to 149°). The shortest Pb–V distance is 3.77 Å and Pb–Pb 3.95 Å.", "DFT ends in this structure both from the starting structure and from a learned potential's guess. Those two relaxations were in r²SCAN, from whose result PBE0 went on.", "Formation energy: −1.255 eV per atom, from fcc Pb (space group Fm-3m), bcc V (space group Im-3m), trigonal Se (space group P3_121) and O₂ molecules.", "Magnetism: no moments.", "r²SCAN had relaxed the crystal to 15.29 Å³ per atom.", "Band gap (PBE0): 4.55 eV, direct, at Γ. Spin–orbit coupling, which is left out, may narrow this gap. In our tests on 186 insulators with lead, pooled over methods from PBE and r²SCAN to hybrids and G₀W₀, it took 0.3 eV off the gap in the median, and up to 1.4. On this structure r²SCAN's gap is 2.72 eV, and direct. PBE0 is meant for wide gaps. In our tests, those that it put under 5 eV were 0.5 eV too wide on average, though ZnO's and AgCl's were a little too narrow."]}, "run_times": {"this_calculation": ["The learned potential PET-OMat, first guess at the structure, which DFT may not use (66 atoms): 19 s on 4 vCPUs (Intel Xeon).", "r²SCAN single point, 4 runs (66 atoms): from 51 s (9 k-points, spin-polarised) to 87 s (45 k-points) on 16 vCPUs (Intel Xeon), summing to 4.2 min.", "r²SCAN single point (66 atoms, 9 k-points): 53 s on 4 vCPUs (Intel Xeon).", "r²SCAN relaxation, 2 runs (66 atoms, 9 k-points): 40 s (9 steps) and 77 s (8 steps) on 16 vCPUs.", "PBE0 relaxation (66 atoms, 9 k-points, 13 steps): 4.9 min on 32 vCPUs (AMD EPYC).", "r²SCAN single point with band energies, 2 runs (66 atoms, 9 k-points): 19 s (bands at 4 k-points) and 57 s (bands at 40 k-points) on 16 vCPUs (AMD EPYC).", "PBE0 single point (66 atoms, 9 k-points): 91 s on 32 vCPUs (Intel Xeon).", "Together these used 5.5 vCPU-hours."]}}